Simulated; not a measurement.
{"formula": "Mg6PtAu2", "space_group": "P-62m", "property": "Mössbauer parameters", "of": {"nucleus": "197Au"}, "method": {"name": "r²SCAN", "program": "dft", "known_error": "Those of linear gold(I) were 11 to 38% too small, and those of square-planar gold(III) up to 1.9 mm/s off, most of all where the measured one is near zero."}, "notes": ["Spin–orbit coupling is left out, which can move the gradients at and beside Pt and Au. In our tests it moved some heavy elements' by next to nothing, and Bi's in Bi₂Se₃ by over half.", "The line was fitted to shifts from −1.47 to +2.45 mm/s, so one outside that range may be further off."], "structure": {"cell": {"a": 7.095, "c": 3.943}, "sites": [["Mg", "3f", 0.3995, 0, 0], ["Mg", "3g", 0.7491, 0, 0.5], ["Pt", "1a", 0, 0, 0], ["Au", "2d", "1/3", "2/3", 0.5]], "relaxed_in": "r²SCAN", "starting_structure": "a guess, made by putting other elements into another crystal's structure, and relaxing or resizing it with learned potentials"}, "values": {"sites": {"Au": {"isomer_shift_mm_per_s": null, "quadrupole_splitting_mm_per_s": 0.37, "Vzz_1e21_V_per_m2": 3.44, "asymmetry": 0, "Vzz_axis": "along c"}}}, "ground_state": {"method": "r²SCAN", "program": "dft", "energy_above_hull_meV_per_atom": 0, "magnetic_order": "none"}, "notes_on_the_results": {"notes": ["The parameters are for atoms at rest. Velocities are for the γ ray of 77.3 keV. The splitting has the sign of eQVzz, for the ground level's tabulated quadrupole moment Q of +547 mb (Stone, IAEA, INDC(NDS)-0833, 2021).", "At Au the isomer shift comes out as +6.60 mm/s.", "By Löwdin's projections in the DFT code, Au's d orbitals hold 9.85 electrons, and dxy + dx²−y² − (dxz + dyz)/2 − dz² is −0.01, with z along the axis of Vzz. These counts move charge from anions to cations, so they compare only between sites with like neighbours, and to about 0.03 electron. A positive imbalance makes Vzz more positive, but uneven p orbitals, which aren't counted, often outweigh it.", "The isomer shift is against a source in Pt, from the density at the nucleus by a straight line that is fitted to the measured shifts of 12 sites. It misses those by nearly a fifth of their range, so the shift isn't given as a value."]}, "run_times": {"this_property": ["r²SCAN single point with electric field gradients (9 atoms, 3,024 k-points): 2.5 min on 4 vCPUs (Intel Xeon).", "r²SCAN single point with electric field gradients on a coarser k-mesh as a check (9 atoms, 1,296 k-points): 77 s on 4 vCPUs (Intel Xeon).", "r²SCAN single point (9 atoms, 637 k-points): 22 s on 4 vCPUs (AMD EPYC).", "Together these used 16 vCPU-minutes."]}}